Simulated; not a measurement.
{"property": "XPS core-level shifts at a defect", "host": "silicon", "formula": "Si", "space_group": "Fd-3m", "defect": "an interstitial N next to an interstitial O", "symbol": "N_i–O_i(+1)", "charge": 1, "series": ["Core-level shifts of N in silicon", "Core-level shifts of O in silicon", "Core-level shifts of the host's atoms around an interstitial guest next to an interstitial O in silicon"], "method": "Every value is calculated by DFT, and not measured, in the plane-wave PAW program VASP 6.6.1. The cell has 216 sites, on a lattice from r²SCAN in our DFT code, with one mean-value k-point, a cutoff of 410 eV and the PAW files N, O and Si_GW. The start is the lowest state of this charge in an earlier search of many sites, shapes and spins, in r²SCAN and HSE06. Its relaxation is in the meta-GGA r²SCAN, as a closed shell. That state's bonds, charges and core levels are used to choose at most three atoms, within 5.5 Å of the defect. On that structure, r²SCAN, the screened hybrid HSE06 and the GGA PBEsol give each one's binding energy as the difference of two total energies (ΔSCF), without and with a whole core hole. Its electron leaves the cell, the valence electrons relax, and the atoms and the other core electrons are held. The hole has no spin, and there is no spin–orbit coupling. Such an energy holds a constant of the PAW file, so only its shift is given, from a reference in the same supercell. Our own code aligns each cell with the perfect one by its far atoms' core levels, and takes out the potential of a charged defect's images, as Kumagai and Oba's point charges (Phys. Rev. B 89, 195205) in the crystal's calculated static permittivity. The warm-ups start from neutral atoms' density, which in a charged cell draws a harmless warning from VASP's mixer (BRMIX).", "definitions": "A positive shift is to a higher binding energy. It's that between two peaks of one sample, with one Fermi level, in the limit of few defects. A defect that moves the Fermi level also moves all the peaks together, which isn't counted. A charged defect's own potential is counted, with no screening by free carriers or by a nearby defect of the other sign. The initial-state part is from the Kohn–Sham core level in the ground state, and the screening part is the rest, which is negative where the electrons screen the hole better than at the reference. The final state is the one that an SCF with a closed shell reached, and there are no satellites, widths or intensities. Few atoms lie beside a dilute defect, so a shift doesn't show that its peak could be seen. A small v is a vacancy.", "lab_check": "This method missed its lab check, whose mark was a mean miss of 25%. On 36 shifts of a host's atom with one or two known bonds changed, r²SCAN's mean miss was 0.63 eV, or 56% of the measured shifts' mean size (59% in HSE06 and 52% in PBEsol). Of the 34 that were measured at 0.3 eV or more, it gave 33 the right sign and 1 almost no shift, but it gave the smaller shift of Si–H in silicon the wrong sign. All are lines of O, C, Si, Ge or As, so no metal's line was checked, and none was measured at a lone defect in a bulk crystal. They are of the same bond at a surface, at an interface or in a film, where its strain, screening and charge differ. Our shift was too large in 13 of the 14 where our defect was charged (mostly O–H), and too small in 15 of the 22 where it was neutral. On 6 shifts between two forms of a guest, mostly in heavily doped or implanted samples, r²SCAN's mean miss was 2.55 eV (89%), with every sign right. Most of that miss is from two shifts in SiO₂ between forms of opposite charge, which it made about 2.5 times too large.", "known_error": "In our tests in r²SCAN, a cell about twice as large moved 35 shifts at 16 charged defects by a mean 0.02 eV (1.5% of their mean size) and at most 0.08, and 12 shifts at 6 neutral ones by a mean 0.04 eV (6%) and at most 0.15, at a deep defect in silicon. A cutoff of 600 eV with harder PAW files for the light elements moved 20 shifts by a mean 0.01 eV (0.7%). Like atoms' core levels in the perfect cells differ by up to 0.04 eV, and mostly by under 0.01, so a shift of under 0.1 eV means little. Searching 61 defects again, with three times the random moves, found a lower state at 7 of their 183 stable charges (4%).", "notes": ["With one k-point, atoms that should be alike beside a deep defect in silicon can differ in their places and shifts, and the most shifted of them is the one given. ", "In our tests on a few gas molecules, the frozen core of this PAW file for Si made Si 2p shifts about 10% larger than all-electron ΔSCF's in PySCF with bonds to F or Cl, and about 20% with bonds to O."], "lines": [{"line": "N 1s", "atom": "N1", "which": "the defect's own N", "neighbours_in_r²SCAN": "3 Si at 1.72 to 1.75 Å", "against": "the line of N_Si(-1) in the same crystal", "shift_eV": {"r²SCAN": 0.58, "HSE06": 0.57, "PBEsol": 0.53}, "agreement_between_methods": "The three methods agree on the sign. They span 0.05 eV, or 9% of their mean size.", "parts_in_r²SCAN_eV": {"initial_state": 0.02, "screening": 0.56}, "alignment_and_images_included_in_r²SCAN_eV": 0.48, "reference_sites_in_r²SCAN": [{"neighbours": "3 Si at 1.83 Å"}]}, {"line": "O 1s", "atom": "O2", "which": "the defect's own O", "neighbours_in_r²SCAN": "3 Si at 1.77 to 1.83 Å", "against": "the line of O_i(0) in the same crystal", "shift_eV": {"r²SCAN": 2.09, "HSE06": 2.16, "PBEsol": 1.95}, "agreement_between_methods": "The three methods agree on the sign. They span 0.21 eV, or 10% of their mean size.", "parts_in_r²SCAN_eV": {"initial_state": 2.35, "screening": -0.26}, "alignment_and_images_included_in_r²SCAN_eV": 0.23, "reference_sites_in_r²SCAN": [{"neighbours": "2 Si at 1.61 Å"}]}, {"line": "Si 2p", "atom": "Si3", "which": "the Si whose bonds the defect changes most, or one of several such, which is on or near a site of its own, 1.7 Å from the nearest part of the defect", "neighbours_in_r²SCAN": "1 N at 1.72 Å, 1 O at 1.83 Å and 3 Si at 2.31 to 2.57 Å", "against": "the line of Si in the perfect crystal", "shift_eV": {"r²SCAN": 1.97, "HSE06": 2.0, "PBEsol": 1.75}, "agreement_between_methods": "The three methods agree on the sign. They span 0.25 eV, or 13% of their mean size.", "parts_in_r²SCAN_eV": {"initial_state": 1.54, "screening": 0.43}, "alignment_and_images_included_in_r²SCAN_eV": 0.25, "reference_sites_in_r²SCAN": [{"neighbours": "4 Si at 2.36 Å"}]}], "structure_in_r²SCAN": {"shape": "One N lies between the sites, with 3 Si at 1.72 to 1.75 Å. One O lies between the sites, with 3 Si at 1.77 to 1.83 Å. Those two atoms are 2.42 Å apart. Of the host's other atoms, these have drawn apart: Si–Si from 2.36 to 3.20 Å and Si–Si from 2.36 to 3.09 Å.", "largest_force_eV_per_Å": 0.02, "triplet_above_the_closed_shell_at_this_structure_and_k_point_eV": 1.07, "nearest_and_most_shifted_atoms": {"columns": "atom, x, y and z (Å from the defect's middle), and initial-state shift (eV; N 1s, O 1s and Si 2p) from its own site in the perfect crystal, or for one of the defect's own atoms from its reference", "rows": ["N1 0.797 -0.795 -0.442 +0.02", "O2 -0.797 0.795 0.442 +2.35", "Si3 0.390 -0.391 1.178 +1.54", "Si4 -0.318 0.319 -1.189 +1.53", "Si5 1.987 -1.983 -0.940 +0.70", "Si6 -2.006 2.006 0.941 +1.37", "Si7 -3.472 0.650 2.145 +0.22", "Si8 -0.649 3.471 2.144 +0.23", "Si9 0.675 -3.476 -2.153 +0.07", "Si10 3.481 -0.672 -2.154 +0.07", "Si11 -2.092 -0.769 -2.192 +0.18", "Si12 0.771 2.092 -2.192 +0.17", "Si13 2.079 0.799 2.215 +0.19", "Si14 -0.799 -2.078 2.215 +0.18", "Si15 -0.682 -2.112 -3.514 +0.23", "Si16 2.115 0.684 -3.514 +0.22", "Si17 3.284 -3.283 0.637 +0.38", "Si18 -3.283 3.285 -0.665 +0.52", "Si19 -3.393 -2.037 -0.680 +0.36", "Si20 2.038 3.392 -0.682 +0.36"]}, "references": {"N_Si(-1)": "One N lies 0.76 Å from a 4-fold site of Si, with 3 Si at 1.83 Å.", "O_i(0)": "One O lies between the sites, with 2 Si at 1.61 Å. Of the host's other atoms, these have drawn apart: Si–Si from 2.36 to 3.21 Å."}, "primitive_cell_Å": ["0.0000 2.7221 -2.7221", "-2.7221 -2.7221 0.0000", "0.0000 2.7221 2.7221"], "supercell_matrix": [[-3, -6, -3], [-3, 0, 3], [-3, 0, -3]], "nearest_image_Å": 16.3}, "run_times": ["r²SCAN relaxation in VASP, with core levels and a triplet's single point, 2 runs (216 to 218 atoms): 1,195 to 1,553 s each on 16 vCPUs (AMD EPYC).", "r²SCAN relaxation of the perfect cell in VASP, with core levels and Bader charges (216 atoms): 645 s on 16 vCPUs (AMD EPYC).", "r²SCAN relaxation in VASP, with core levels, a triplet's single point and Bader charges (217 atoms): 2,161 s on 16 vCPUs (AMD EPYC).", "r²SCAN single point in VASP, and its Bader charges in critic2 (216 atoms): 600 s on 16 vCPUs (AMD EPYC).", "r²SCAN single points without a core hole and with each, in VASP, from a semilocal warm-up, 4 runs (216 to 218 atoms): 970 to 3,510 s each on 16 vCPUs (AMD EPYC).", "HSE06 single point without a core hole, in VASP, from a semilocal warm-up, 4 runs (216 to 218 atoms): 1,399 to 2,103 s each on 16 vCPUs (AMD EPYC).", "HSE06 single point with a core hole, in VASP, from a semilocal warm-up, 6 runs (216 to 218 atoms): 1,311 to 3,048 s each on 16 vCPUs (AMD EPYC, Intel Xeon).", "PBEsol single points without a core hole and with each, in VASP, from a semilocal warm-up, 4 runs (216 to 218 atoms): 415 to 1,798 s each on 16 vCPUs (AMD EPYC).", "PBEsol single point without a core hole, in VASP, from a semilocal warm-up (216 atoms): 205 s on 16 vCPUs (AMD EPYC)."]}